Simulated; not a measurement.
{"material": "ZrO2 with La on 6.25% of the cation sites and compensating vacancies on 1.56% of the O sites, as a (001) film at -3% biaxial strain", "wanted": "its permittivity, stiffness and piezoelectric constants", "series": ["Fluorite oxides with 2 La on cation sites and 1 anion vacancy, in a cell of 32 formula units, as a (001) film at -3% strain: the host changes", "ZrO2 with 2 X on cation sites and 1 anion vacancy, in a cell of 32 formula units, as a (001) film at -3% strain: the element X changes", "ZrO2 with 2 La on cation sites and 1 anion vacancy, in a cell of 32 formula units, as a (001) film: the strain changes"], "method": "Plane-wave PAW DFT in our DFT code, at 0 K, in a neutral periodic cell of 32 formula units, Zr30La2O63, with a smooth cutoff centred at 570 eV (510 in HSE06). Structures were searched with the learned potential PET-MAD, and relaxed on the forces of r²SCAN+rVV10. The cations are in one fixed quasi-random arrangement. Vacancies and guest anions are on the lowest sites that a search of each stress-free phase found. The search for the tetragonal phase leans against forms in which Hf and Zr lose their eighth bond, so such a form can lie lower. The film is a bulk cell with no surfaces, whose plane is held at this strain from the same composition's stress-free polar phase (positive is tensile). It can stretch and shear out of that plane. The other phases are clamped to that plane, each in the lowest of the orientations that fit it best. One that wasn't found may last in an orientation that fits less well. Values in r²SCAN, PBEsol and LDA are each relaxed again in that functional, on its own lattice. Gaps are between the last filled and the first empty level on four k-points that include Γ, after a search for lower electronic states, and HSE06's are on the r²SCAN+rVV10 structures. Optical permittivities and Born charges are by perturbation theory, on k-points that our DFT code refines. The ions' harmonic response, the stiffness and the Berry phases are by finite differences on the k-point (¼, ¼, ¼).", "definitions": "Permittivities are relative and at fixed strain, stiffnesses are at fixed field, and piezoelectric constants are the proper ones. All are those of one domain, with no part from moving walls, hopping defects or a change of phase. Axes 1, 2 and 3 are x, y and z, which lie along or near each cell's a, b and c. In the polar phase a is the long axis, and c points along the polarisation as counted from the fluorite structure. The tetragonal phase has a cell like the fluorite's, and its fourfold axis is that of its largest shift, which is usually a. d33f is along the normal of the film, with the plane across it clamped. A mean is a third of the trace. Stiffnesses are the slopes of the stress in the strained state, and C13 is that of σ3. The effective polar frequency is that at which one vibration with all the Born charges' strength would give the ions' part of the permittivity. The shifts are means along axis 3, for a field or a strain along it, and linearity is tested only there. Coordinations are Hoppe's effective ones.", "known_errors": ["Mean errors of r²SCAN+rVV10 against measurements at room temperature, with marks that were set beforehand: monoclinic and polar fluorites' static permittivity, 17% on 4 values (mark 25%); bulk yttria-stabilised zirconia's static permittivity, 21% on 4 values (mark 20%) and 44% on 1 change with doping, which misses; doped tetragonal and cubic films' static permittivity, 41% on 6 values (mark 25%), which misses; yttria-stabilised zirconia's optical permittivity, 9% on 1 value (mark 10%).", "For HfO2 and its alloys alone, the sizes were off by these amounts: static permittivity −31 to +145% (8 values).", "For ZrO2 and its alloys alone, the sizes were off by these amounts: static permittivity −11 to +27% (6 values); optical permittivity +9% (1 value).", "Laboratories differ by up to about half on these permittivities. Stiffnesses, piezoelectric constants, strained films and uncompensated vacancies weren't checked against measurements.", "Against denser k-meshes, in one or two doped cells, the semilocal permittivities, stiffnesses and e33 moved by 0.2% at most, and the shears' e by under 2%, but the one k-point splits tetragonal HfO2's two equal principal values by up to 6%.", "In 16 polar cells VASP, along our DFT code's patterns of shifts, differed on average by 2.9% in the ions' part of ε33, 3.7% in e33 and 0.6% in C33.", "In 3 doped hafnias, the standard deviation between two or three quasi-random arrangements was 0 to 2% in the monoclinic phase's mean static permittivity, 1 to 5% in the polar one's, 18 to 39% in the tetragonal one's and 7 to 43% in e33.", "In 5 doped zirconias, the standard deviation between two or three quasi-random arrangements was 0 to 1% in the monoclinic phase's mean static permittivity, 1 to 10% in the polar one's, 2 to 7% in the tetragonal one's and 3 to 32% in e33."], "doubts": ["Some of these results are doubtful; see the notes after them."], "phases": {"polar orthorhombic (Pca2₁)": {"mean_static_permittivity": {"r²SCAN+rVV10": 24.5, "r²SCAN": 24.9, "PBEsol": 25.8, "LDA": 25.5}, "static_permittivity_normal_to_the_film": {"r²SCAN+rVV10": 28.7, "r²SCAN": 28.9, "PBEsol": 29.8, "LDA": 30.5}, "static_permittivity_11_22_33": {"r²SCAN+rVV10": [20.6, 24.3, 28.7], "r²SCAN": [21.1, 24.6, 28.9], "PBEsol": [21.7, 26.0, 29.8], "LDA": [20.7, 25.3, 30.5]}, "mean_optical_permittivity": {"r²SCAN+rVV10": 5.05, "r²SCAN": 5.02, "PBEsol": 5.5, "LDA": 5.49}, "e33_C_per_m2": {"r²SCAN+rVV10": -0.53, "r²SCAN": -0.23, "PBEsol": -0.48, "LDA": -0.94}, "e31_C_per_m2": {"r²SCAN+rVV10": -0.44, "r²SCAN": -0.55, "PBEsol": -0.33, "LDA": 0.03}, "e32_C_per_m2": {"r²SCAN+rVV10": -1.87, "r²SCAN": -1.82, "PBEsol": -1.78, "LDA": -1.86}, "e15_C_per_m2": {"r²SCAN+rVV10": 0.02, "r²SCAN": -0.01, "PBEsol": 0.05, "LDA": 0.15}, "e24_C_per_m2": {"r²SCAN+rVV10": 0.8, "r²SCAN": 0.81, "PBEsol": 0.86, "LDA": 0.91}, "d33f_pm_per_V": {"r²SCAN+rVV10": -1.44, "r²SCAN": -0.63, "PBEsol": -1.35, "LDA": -2.52}, "C11_C22_C33_GPa": {"r²SCAN+rVV10": [406, 342, 381], "r²SCAN": [402, 347, 382], "PBEsol": [391, 334, 373], "LDA": [401, 343, 391]}, "C23_C13_C12_GPa": {"r²SCAN+rVV10": [150, 145, 186], "r²SCAN": [151, 141, 182], "PBEsol": [147, 144, 182], "LDA": [153, 159, 191]}, "C44_C55_C66_GPa": {"r²SCAN+rVV10": [85, 91, 130], "r²SCAN": [83, 87, 127], "PBEsol": [79, 84, 123], "LDA": [81, 89, 128]}, "gap_eV": {"r²SCAN+rVV10": 4.02, "r²SCAN": 4.05, "PBEsol": 3.54, "LDA": 3.56, "HSE06": 5.11}, "lattice_constants_A": {"r²SCAN+rVV10": [5.141, 4.934, 5.244], "r²SCAN": [5.157, 4.946, 5.255], "PBEsol": [5.126, 4.924, 5.233], "LDA": [5.082, 4.89, 5.196]}, "what_explains_them_in_r²SCAN+rVV10": {"angles_deg": [89.9, 90.1, 90.0], "volume_per_cation_site_A3": 33.25, "density_g_per_cm3": 6.277, "by_element": {"La": {"coordination": 6.8, "bond_A": 2.399, "bader_charge_e": 2.13, "mean_born_charge_e": 4.36, "shift_against_O_pm_per_MV_per_cm": 1.09, "shift_against_O_pm_per_percent_of_strain": -0.88}, "Zr": {"coordination": 6.6, "bond_A": 2.122, "bader_charge_e": 2.68, "mean_born_charge_e": 5.36, "shift_against_O_pm_per_MV_per_cm": 0.98, "shift_against_O_pm_per_percent_of_strain": -0.61}, "O": {"coordination": 3.3, "bond_A": 2.124, "bader_charge_e": -1.34, "mean_born_charge_e": -2.69}}, "mean_stress_in_the_plane_GPa": -12.8, "anions'_mean_polar_shift_A": 0.271, "vacancies'_and_guest_anions'_sites": [{"what": "anion vacancy", "bonded_sites": ["La", "Zr", "Zr"], "nearest_dopant_A": 2.0}], "effective_polar_frequency_per_cm": 310, "ions'_part_of_the_permittivity_33": {"linear": 23.7, "between fields of ±1 MV/cm": 23.7}, "with_the_ions_clamped": {"e33_C_per_m2": 0.62, "C33_GPa": 427}, "ions'_part_of_e33_C_per_m2": {"linear": -1.15, "between strains of ±0.5%": -1.15}}}, "tetragonal (P4₂/nmc)": {"orientation": "It has its fourfold axis along the film's normal.", "mean_static_permittivity": {"r²SCAN+rVV10": 43.3, "r²SCAN": 63.6, "PBEsol": 44.8, "LDA": 34.7}, "static_permittivity_normal_to_the_film": {"r²SCAN+rVV10": 19.8, "r²SCAN": 19.8, "PBEsol": 21.2, "LDA": 21.6}, "static_permittivity's_principal_values": {"r²SCAN+rVV10": [19.8, 49.1, 61.1], "r²SCAN": [19.8, 50.4, 120.5], "PBEsol": [21.2, 51.9, 61.3], "LDA": [21.5, 37.1, 45.3]}, "mean_optical_permittivity": {"r²SCAN+rVV10": 5.04, "r²SCAN": 5.0, "PBEsol": 5.51, "LDA": 5.53}, "gap_eV": {"r²SCAN+rVV10": 4.47, "r²SCAN": 4.52, "PBEsol": 3.96, "LDA": 3.9, "HSE06": 5.58}, "lattice_constants_A": {"r²SCAN+rVV10": [5.141, 4.934, 5.283], "r²SCAN": [5.157, 4.946, 5.315], "PBEsol": [5.126, 4.924, 5.259], "LDA": [5.082, 4.89, 5.189]}, "share_of_Hf_and_Zr_with_eight_bonds_of_those_that_vacancies_allow": {"r²SCAN+rVV10": 0.95, "r²SCAN": 0.84, "PBEsol": 0.95, "LDA": 0.95}, "what_explains_them_in_r²SCAN+rVV10": {"angles_deg": [90.0, 89.2, 90.0], "volume_per_cation_site_A3": 33.5, "density_g_per_cm3": 6.231, "by_element": {"La": {"coordination": 7.2, "bond_A": 2.397, "bader_charge_e": 2.14, "mean_born_charge_e": 4.3, "shift_against_O_pm_per_MV_per_cm": 0.74}, "Zr": {"coordination": 6.5, "bond_A": 2.132, "bader_charge_e": 2.69, "mean_born_charge_e": 5.42, "shift_against_O_pm_per_MV_per_cm": 0.56}, "O": {"coordination": 3.2, "bond_A": 2.14, "bader_charge_e": -1.35, "mean_born_charge_e": -2.72}}, "mean_stress_in_the_plane_GPa": -8.9, "anions'_mean_tetragonal_shift_along_a_b_c_A": [0.02, 0.02, 0.26], "vacancies'_and_guest_anions'_sites": [{"what": "anion vacancy", "bonded_sites": ["La", "Zr", "Zr", "Zr"], "nearest_dopant_A": 2.1}], "effective_polar_frequency_per_cm": 221, "ions'_part_of_the_permittivity_33": {"linear": 15.0, "between fields of ±1 MV/cm": 15.0}}}, "monoclinic (P2₁/c)": {"orientation": "It has its long axis (when stress-free) along the film's normal and its twofold axis in the film's plane.", "mean_static_permittivity": {"r²SCAN+rVV10": 19.5, "r²SCAN": 19.8, "PBEsol": 20.2, "LDA": 19.2}, "static_permittivity_normal_to_the_film": {"r²SCAN+rVV10": 17.5, "r²SCAN": 17.4, "PBEsol": 17.6, "LDA": 16.9}, "static_permittivity's_principal_values": {"r²SCAN+rVV10": [17.2, 20.1, 21.1], "r²SCAN": [17.2, 20.7, 21.6], "PBEsol": [17.5, 21.0, 22.2], "LDA": [16.8, 19.8, 21.0]}, "mean_optical_permittivity": {"r²SCAN+rVV10": 4.93, "r²SCAN": 4.88, "PBEsol": 5.35, "LDA": 5.35}, "gap_eV": {"r²SCAN+rVV10": 4.02, "r²SCAN": 4.04, "PBEsol": 3.52, "LDA": 3.5, "HSE06": 5.07}, "lattice_constants_A": {"r²SCAN+rVV10": [5.141, 4.934, 5.409], "r²SCAN": [5.157, 4.946, 5.449], "PBEsol": [5.126, 4.924, 5.419], "LDA": [5.082, 4.89, 5.364]}, "what_explains_them_in_r²SCAN+rVV10": {"angles_deg": [96.8, 90.1, 90.0], "volume_per_cation_site_A3": 34.06, "density_g_per_cm3": 6.128, "by_element": {"La": {"coordination": 5.9, "bond_A": 2.343, "bader_charge_e": 2.12, "mean_born_charge_e": 4.37, "shift_against_O_pm_per_MV_per_cm": 0.76}, "Zr": {"coordination": 6.5, "bond_A": 2.116, "bader_charge_e": 2.67, "mean_born_charge_e": 5.3, "shift_against_O_pm_per_MV_per_cm": 0.51}, "O": {"coordination": 3.3, "bond_A": 2.12, "bader_charge_e": -1.34, "mean_born_charge_e": -2.66}}, "mean_stress_in_the_plane_GPa": -12.7, "vacancies'_and_guest_anions'_sites": [{"what": "anion vacancy", "bonded_sites": ["La", "Zr", "Zr"], "nearest_dopant_A": 2.0}], "effective_polar_frequency_per_cm": 356, "ions'_part_of_the_permittivity_33": {"linear": 12.8, "between fields of ±1 MV/cm": 12.8}}}}, "changes": {"from": "ZrO2 with La on 6.25% of the cation sites and compensating vacancies on 1.56% of the O sites, as a (001) film at 0% biaxial strain", "the polar phase's static permittivity normal to the film": {"r²SCAN+rVV10": -0.2, "r²SCAN": -0.9, "PBEsol": 0.0, "LDA": 2.4, "methods_agree_on_the_sign": "no"}, "the polar phase's e33, in C/m²": {"r²SCAN+rVV10": 1.14, "r²SCAN": 1.25, "PBEsol": 1.09, "LDA": 0.89, "methods_agree_on_the_sign": "yes"}, "the polar phase's d33 with its plane clamped, in pm/V": {"r²SCAN+rVV10": 3.43, "r²SCAN": 3.65, "PBEsol": 3.34, "LDA": 2.77, "methods_agree_on_the_sign": "yes"}, "the monoclinic phase's static permittivity normal to the film, with its long axis (when stress-free) along the film's normal and its twofold axis in the film's plane": {"r²SCAN+rVV10": 0.0, "r²SCAN": -0.4, "PBEsol": -0.3, "LDA": 0.0, "methods_agree_on_the_sign": "too close to tell"}}, "r²SCAN+rVV10_structure_of_the_polar_phase": {"cell_A": [[10.282, 0.0, 0.0], [0.0, 9.868, 0.0], [-0.027, 0.021, 10.487]], "fractional_positions": {"La": "0.9884 0.0033 0.9863; 0.7510 0.5167 0.7510", "Zr": "0.9838 0.9883 0.5013; 0.0225 0.7519 0.7429; 0.0182 0.7590 0.2470; 0.9863 0.4877 0.9931; 0.9856 0.4841 0.5003; 0.0139 0.2605 0.7466; 0.0187 0.2631 0.2539; 0.7611 0.9792 0.7401; 0.7683 0.9927 0.2547; 0.7370 0.7650 0.0118; 0.7344 0.7595 0.4897; 0.7671 0.4851 0.2643; 0.7353 0.2635 0.0086; 0.7346 0.2545 0.5037; 0.4859 0.9927 0.9975; 0.4821 0.9925 0.4965; 0.4950 0.7634 0.7395; 0.5134 0.7604 0.2461; 0.4894 0.4878 0.0067; 0.4861 0.4855 0.5069; 0.5195 0.2519 0.7557; 0.5173 0.2584 0.2534; 0.2590 0.9917 0.7497; 0.2643 0.9921 0.2473; 0.2364 0.7560 0.9988; 0.2333 0.7576 0.4935; 0.2715 0.4832 0.7522; 0.2698 0.4902 0.2537; 0.2355 0.2653 0.0076; 0.2355 0.2578 0.5005", "O": "0.8579 0.8290 0.8596; 0.8773 0.8349 0.6185; 0.8731 0.8504 0.3730; 0.8730 0.8437 0.1305; 0.9603 0.5708 0.7956; 0.8133 0.5783 0.5239; 0.9413 0.5808 0.2989; 0.8002 0.5765 0.9963; 0.8814 0.3254 0.8837; 0.8789 0.3492 0.6240; 0.8713 0.3470 0.3788; 0.8808 0.3681 0.1303; 0.9343 0.0729 0.7687; 0.8052 0.0711 0.5524; 0.9379 0.0881 0.3204; 0.8100 0.1000 0.0898; 0.6170 0.8592 0.8700; 0.6227 0.8884 0.6212; 0.6165 0.8930 0.3742; 0.6282 0.9056 0.1256; 0.5844 0.6459 0.5923; 0.6887 0.6665 0.3037; 0.5689 0.6616 0.0707; 0.6162 0.3803 0.8848; 0.6256 0.3814 0.6249; 0.6215 0.3959 0.3811; 0.6327 0.4005 0.1341; 0.6814 0.1370 0.8356; 0.5676 0.1510 0.5786; 0.6811 0.1603 0.3250; 0.5603 0.1654 0.0721; 0.3656 0.8548 0.8725; 0.3750 0.8555 0.6172; 0.3669 0.8542 0.3701; 0.3848 0.8542 0.1196; 0.4667 0.5837 0.8222; 0.3265 0.5934 0.5774; 0.4387 0.5914 0.3285; 0.3208 0.5885 0.0709; 0.3720 0.3517 0.8776; 0.3827 0.3485 0.6284; 0.3729 0.3537 0.3793; 0.3821 0.3536 0.1302; 0.4313 0.0825 0.8158; 0.3140 0.0886 0.5708; 0.4341 0.0890 0.3206; 0.3170 0.0865 0.0657; 0.1251 0.8803 0.8619; 0.1307 0.8936 0.6190; 0.1190 0.8974 0.3736; 0.1395 0.8861 0.1280; 0.2032 0.6565 0.8139; 0.0693 0.6574 0.5593; 0.1878 0.6618 0.3152; 0.0590 0.6645 0.0550; 0.1263 0.3938 0.8780; 0.1348 0.3941 0.6291; 0.1232 0.3993 0.3780; 0.1338 0.4088 0.1285; 0.1722 0.1507 0.8349; 0.0642 0.1645 0.5603; 0.1891 0.1640 0.3212; 0.0767 0.1759 0.0883"}}, "notes_on_the_results": {"doubts": ["The methods disagree widely on the polar phase's e33, in C/m²: from -0.94 to -0.23.", "The methods disagree widely on the tetragonal phase's mean static permittivity: from 34.7 to 63.6."]}, "run_times": ["one phase's search with PET-MAD, and its r²SCAN+rVV10 relaxations in our DFT code, 6 runs (95 atoms): 707 to 3,604 s each on 4 vCPUs (AMD EPYC).", "one phase's r²SCAN+rVV10 relaxations in our DFT code as a clamped film, with starts and steps from PET-MAD, 3 runs (95 atoms): 127 to 600 s each on 8 vCPUs (AMD EPYC, Intel Xeon).", "r²SCAN+rVV10 relaxations and responses to fields and strains, for 3 phases, in our DFT code (95 atoms): 5,462 s on 16 vCPUs (Intel Xeon).", "the phases relaxed again in r²SCAN, in our DFT code, with steps from PET-MAD (95 atoms): 276 s on 8 vCPUs (AMD EPYC).", "r²SCAN relaxations and responses to fields and strains, for 3 phases, in our DFT code (95 atoms): 1,959 s on 16 vCPUs (Intel Xeon).", "the phases relaxed again in PBEsol, in our DFT code, with steps from PET-MAD (95 atoms): 455 s on 8 vCPUs (Intel Xeon).", "PBEsol relaxations and responses to fields and strains, for 3 phases, in our DFT code (95 atoms): 1,577 s on 16 vCPUs (Intel Xeon).", "the phases relaxed again in LDA, in our DFT code, with steps from PET-MAD (95 atoms): 224 s on 8 vCPUs (AMD EPYC).", "LDA relaxations and responses to fields and strains, for 3 phases, in our DFT code (95 atoms): 1,624 s on 16 vCPUs (Intel Xeon).", "HSE06 single points in our DFT code, with a search for lower electronic states (95 atoms): 1,674 s on 16 vCPUs (Intel Xeon)."]}